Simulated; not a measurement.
{"formula": "LaScGe2O7", "space_group": "C2", "property": "Seebeck coefficient against doping and temperature", "of": {"carriers": "holes"}, "method": {"name": "Boltzmann equation at a constant relaxation time, on HSE06's bands with spin–orbit coupling, as our own script fitted them to its levels and r²SCAN's", "program": "The DFT code and BoltzTraP2 26.3.1", "known_error": "In our only tests with gaps over 1 eV in r²SCAN, on three oxides and TiCoSb, whose gaps reach 2.2 eV, it fell short of all 14 measured coefficients, typically by a third."}, "notes": ["BoltzTraP2 interpolated the bands from 258 k-points that symmetry leaves distinct, and misses further points near the edges by about 1 meV.", "Each mass is that of one parabolic band with as many holes and the same conductivity or Seebeck coefficient.", "The values without an axis are for grains of all orientations side by side. In so low a symmetry the axes are the conductivity's principal ones, which are found anew at each doping and temperature.", "While one sign of carrier conducts, the coefficient depends on how the relaxation time changes with energy, and not on its length. The second set of values has scattering in proportion to the density of states, which in doped crystals missed measurements by more, nearly always falling short, and sometimes had the wrong sign.", "Doping only moves the Fermi level in the static crystal's bands, which is crude at 10²¹ per cm³. Phonon drag and polarons are left out, and whether the crystal can be so doped or so heated isn't calculated.", "The remaining notes are on the crystal's structure and ground state.", "The gap in r²SCAN is typically 20 to 30% too narrow, by our tests."], "caution": "Some of these results are doubtful; see the notes after them.", "structure": {"cell": {"a": 7.082, "b": 8.912, "c": 4.857, "beta": 100.08}, "sites": [["La", "2a", 0, 0, 0], ["Sc", "2a", 0, 0.5963, 0], ["Ge", "4c", 0.2228, 0.2788, 0.4229], ["O", "2b", 0, 0.2075, 0.5], ["O", "4c", 0.115, 0.7853, 0.2654], ["O", "4c", 0.1969, 0.4443, 0.228], ["O", "4c", 0.2242, 0.6298, 0.7859]], "relaxed_in": "r²SCAN", "starting_structure": "a calculated one from the Alexandria database"}, "values": {"net_doping_per_cm3": [1e+18, 1e+19, 1e+20, 1e+21], "seebeck_coefficient_microvolt_per_K": {"300 K": [674, 476, 282, 118], "600 K": [765, 567, 369, 178], "900 K": [811, 613, 414, 219]}, "seebeck_coefficient_with_scattering_by_density_of_states_microvolt_per_K": {"300 K": [599, 401, 209, 43], "600 K": [696, 498, 300, 111], "900 K": [752, 554, 356, 161]}, "seebeck_coefficient_by_axis_microvolt_per_K": {"best conducting": {"300 K": [668, 470, 277, 118], "600 K": [767, 569, 371, 182], "900 K": [813, 615, 417, 221]}, "second": {"300 K": [676, 478, 284, 114], "600 K": [762, 564, 366, 174], "900 K": [810, 611, 413, 218]}, "third": {"300 K": [684, 486, 291, 121], "600 K": [764, 566, 368, 174], "900 K": [808, 609, 411, 214]}}, "conductivity_over_relaxation_time_1e18_per_ohm_m_s": {"300 K": [0.013, 0.13, 1.3, 10], "600 K": [0.008, 0.08, 0.79, 6.8], "900 K": [0.0052, 0.052, 0.51, 4.6]}, "conductivity_over_relaxation_time_by_axis_1e18_per_ohm_m_s": {"best conducting": {"300 K": [0.019, 0.19, 1.9, 15], "600 K": [0.012, 0.12, 1.1, 9.9], "900 K": [0.0076, 0.076, 0.76, 6.9]}, "second": {"300 K": [0.011, 0.11, 1.1, 8.7], "600 K": [0.0067, 0.067, 0.66, 5.6], "900 K": [0.0043, 0.043, 0.43, 3.8]}, "third": {"300 K": [0.0089, 0.089, 0.88, 7.6], "600 K": [0.0057, 0.057, 0.56, 4.8], "900 K": [0.0036, 0.036, 0.36, 3.2]}}, "fermi_level_below_the_valence_band_top_eV": {"300 K": [-0.14, -0.08, -0.01, 0.07], "600 K": [-0.35, -0.23, -0.11, 0.02], "900 K": [-0.59, -0.41, -0.23, -0.04]}, "conductivity_mass_in_electron_masses": {"300 K": [2.2, 2.2, 2.2, 2.7], "600 K": [3.5, 3.5, 3.6, 4.2], "900 K": [5.4, 5.4, 5.5, 6.1]}, "seebeck_mass_in_electron_masses": {"300 K": [4.0, 4.1, 4.1, 4.4], "600 K": [4.1, 4.1, 4.1, 4.0], "900 K": [3.9, 3.9, 3.9, 3.8]}, "highest_power_factor_over_relaxation_time_1e10_W_per_m_K2_s": {"300 K": 15, "600 K": 22, "900 K": 22}, "doping_at_that_power_factor_per_cm3": {"300 K": 6e+20, "600 K": 9e+20, "900 K": 1e+21}, "seebeck_coefficient_at_that_power_factor_microvolt_per_K": {"300 K": 151, "600 K": 187, "900 K": 219}, "gap_of_these_bands_eV": 5.77}, "ground_state": {"method": "r²SCAN", "program": "dft", "energy_above_hull_meV_per_atom": 10, "magnetic_order": "none"}, "notes_on_the_results": {"notes": ["The bands are r²SCAN's, corrected by a fit to HSE06's own levels at 56 k-points. Near the edges the fit misses a point that is left out of it by about 3 meV, on average.", "The bands have a gap of 5.77 eV, against a gap of 4.66 eV in r²SCAN with spin–orbit coupling. HSE06 places f bands only roughly, so these results would be unreliable if the narrow f bands of La lay near a band edge, which this calculation doesn't tell.", "Within 0.3 eV of their top, the valence bands have maxima at Γ (one valley), at the zone-boundary point k = (0, 1, 0.5) (one valley), at the zone-boundary point k = (0, 0, 0.5) (one valley, 0.07 eV lower), at a point near k = (0.07, 0.18, −0.19) (2 valleys, in one spin–orbit branch, 0.26 eV lower) and further off at other points. Here k is in the reciprocal axes of the conventional cell. Valleys with a barrier of under 15 meV between them count as one. Where the coupling parts the spins, a valley that is named for a point may lie beside it.", "The highest power factor is sought among the dopings of 10¹⁷ to 10²¹ per cm³ that give the coefficient the carriers' own sign, and leave the Fermi level within 0.5 eV of the gap. At 900 K it is still rising at one of those limits."]}, "run_times": {"this_property": ["r²SCAN+SOC single point with band energies, 6 runs (11 atoms, 75 k-points): from 13 s (bands at 7 k-points) to 26 s (bands at 89 k-points) on 16 vCPUs (AMD EPYC), summing to 1.9 min.", "Gaussian-process model of a hybrid's correction to the bands, 3 runs: 2 to 3 s each on 4 vCPUs (AMD EPYC), summing to 7 s.", "HSE06+SOC single point with band energies, 2 runs (11 atoms, 24 k-points, light settings): 88 s (bands at 20 k-points) and 1.7 min (bands at 25 k-points) on 16 vCPUs (AMD EPYC).", "BoltzTraP2, band interpolation and Boltzmann transport (11 atoms, 20 bands, 258 irreducible k-points): 8 s on 4 vCPUs (AMD EPYC).", "BoltzTraP2, band interpolation and search for valleys (11 atoms, 20 bands, 258 irreducible k-points): 6 s on 4 vCPUs (AMD EPYC).", "Together these used 82 vCPU-minutes."]}}